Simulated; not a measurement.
{"formula": "Mg8PtZn2", "space_group": "C2/m", "property": "optical response and colour of a metal", "method": {"name": "r²SCAN", "program": "dft", "known_error": "In our tests on 21 metals, its reflectance near 633 nm missed the measured one by 4 percentage points in the median, but by 19 to 28 in copper, TiN and AuAl₂, and in an earlier test by 38 in VN."}, "notes": ["The spectrum is that of independent particles, without local fields or spin–orbit coupling. The free electrons' damping isn't calculated, but taken as 0.1 eV. The transitions between bands are smeared by 0.1 eV, and their lifetimes, which would smooth peaks and dips, are left out.", "A reflectance is a flat surface's at normal incidence, and the colour is that of its mirror reflection in daylight. They and ε are means over polarisations. The film is free-standing and has that mean ε, and the sunlight is AM1.5G. The sphere is far smaller than the wavelength, and a value for a range is a mean over photon energy.", "The lowest plasmon is taken as the first energy at which ε₁ rises through zero with an ε₂ under 2, or under 5 if that zero is sharp. The strongest peak of energy loss can lie far higher. Over 8 eV ε₁ often grazes zero, so the plasmon can be many eV wide, and another zero could have counted. Its energy hasn't been tested against measurement."], "structure": {"cell": {"a": 15.229, "b": 4.578, "c": 6.632, "beta": 113.44}, "sites": [["Mg", "4i", 0.1049, 0, 0.432], ["Mg", "4i", 0.1623, 0, 0.9282], ["Mg", "4i", 0.3155, 0, 0.7465], ["Mg", "4i", 0.4798, 0, 0.2173], ["Pt", "2a", 0, 0, 0], ["Zn", "4i", 0.3186, 0, 0.3265]], "relaxed_in": "r²SCAN", "starting_structure": "a calculated one from the Alexandria database"}, "values": {"unscreened_plasma_energy_of_free_electrons_eV": 5.99, "least_unscreened_plasma_energy_over_polarisations_eV": 5.59, "polarisation_of_plasmon_and_onset": "in the direction in which the crystal conducts best", "lowest_plasmon_eV": 11.67, "interband_onset_eV": null, "reflectance_percent": {"450 nm": 78, "550 nm": 78, "633 nm": 79, "650 nm": 79}, "permittivity_at_633_nm": {"ε1": -25, "ε2": 23}, "interband_ε2": {"0.5 eV": 98, "0.75 eV": 54, "1 eV": 31, "1.25 eV": 33, "1.5 eV": 40, "2 eV": 21, "3 eV": 6.8, "5 eV": 2.1}, "plasmonic_quality_−ε1/ε2_at_633_nm": 1.1, "colour_CIELAB": {"L*": 91, "a*": 0, "b*": 0, "C*": 0}, "sunlight_absorbed_by_an_opaque_piece_percent": 22, "daylight_through_a_10_nm_film_percent": 18, "width_of_hyperbolic_range_eV": 0.0, "absorption_of_a_small_sphere_in_water_um2_per_um3": {"400 to 700 nm": 10, "700 to 1350 nm": 3.1}, "mean_interband_ε2_from_800_to_2500_nm": 46}, "ground_state": {"method": "r²SCAN", "program": "dft", "energy_above_hull_meV_per_atom": 33, "magnetic_order": "none"}, "notes_on_the_results": {"notes": ["The free electrons' plasma energy is 5.99 eV (6.4 along b, 6.0 at 14° from c and 5.6 at 38° from a). The plasmon is given for light polarised in the direction in which the crystal conducts best. With the transitions between bands, the lowest plasmon lies at 11.67 eV, where that polarisation's ε₁ rises through zero and ε₂, with the free electrons' part, is 0.46.", "Up to 8 eV, the mean ε₂ of the transitions between bands has a local peak of 40 at 1.5 eV. For light polarised in the direction in which the crystal conducts best, the ε₂ of the transitions between bands is already over 1 at 0.3 eV, the lowest energy that is looked at, so no onset is given. A clear window, in which it stays under 1 just above the plasmon, is looked for only where the plasmon lies under 5 eV.", "The absorption of a small sphere of it in water has no strong, clear peak between 0.5 and 5 eV, but rises to 241 μm² per μm³ by 5 eV. The sphere's plasmon needs ε₁ near −3.5 and a small ε₂."]}, "run_times": {"this_property": ["r²SCAN single point with independent-particle optics (11 atoms, 320 k-points, 80-point k-mesh for the optics, 130 bands, k·p interpolation between the k-points): 30 s on 16 vCPUs (AMD EPYC)."]}}